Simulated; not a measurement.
{"formula": "Pd", "space_group": "Fm-3m", "property": "surface energy and work function", "of": {"face": "(1 1 0)", "termination": "Pd, with Pd at 1.38 Å beneath it as cut"}, "method": {"name": "r²SCAN on a slab", "program": "dft", "known_error": "In our r²SCAN tests on four faces of Fe and Ni, work functions were 0.25 to 1.0 eV too low, and Fe's mean surface energy matched measurement; other magnets' are untested."}, "notes": ["The slab was started in the crystal's magnetic order, and no other was tried at the face.", "The surface stress is rough: in our test on one face of a metal, it went from 0.8 to 1.9 N/m with the mesh and the thickness.", "The moments are sizes, for each element's outermost atoms, however deep those lie. Each is within a sphere whose radius is about 0.4 of its atom's shortest bond, so a change in that bond at the face changes the value by that alone.", "The cut breaks 55.4 Pd–Pd (2.77 Å) bonds per nm², for the two new faces together.", "The slab is bare and stoichiometric. A learned potential (PET-OMat) chose its cut and starting positions, from which r²SCAN relaxed it. A reconstruction may have been missed, and no other thickness was tried."], "caution": "The crystal's structure or ground state is in some doubt; see the notes after the results.", "values": {"surface_energy_J_per_m2": 1.8, "work_function_eV": 4.7, "tensile_surface_stress_averaged_over_directions_N_per_m": 1.3, "outer_atoms_move_out_from_slab_middle_A": {"Pd": -0.1}, "moment_within_spheres_of_topmost_atoms_μB": {"Pd": 0.42}, "their_moment_within_spheres_in_the_crystal_μB": {"Pd": 0.44}}, "measured": ["The measured work function is 5.33 eV, on a polycrystal (quoted by Tran et al., arXiv:1902.07811, 2019).", "The measured work function is 5.48 ± 0.23 eV, on the (100) face (quoted by Patra et al., arXiv:1702.08515, 2017).", "The measured work function is 5.07 ± 0.2 eV, on the (110) face (quoted by Patra et al., arXiv:1702.08515, 2017).", "The measured work function is 5.67 ± 0.12 eV, on the (111) face (quoted by Patra et al., arXiv:1702.08515, 2017).", "A measured value depends on the face, and on how clean and flat the surface was.", "Measured on Pd (fcc, Fm-3m): mean surface energy 2.1 J/m².", "Measured: work function 5.2 eV (single crystal, (110) face, photoemission).", "Measured: work function 5.07 eV ((110) face, from a review of measurements)."], "structure": {"cell": {"a": 3.912}, "sites": [["Pd", "4a", 0, 0, 0]], "relaxed_in": "r²SCAN", "starting_structure": "a measured one from the Crystallography Open Database", "slab": {"atoms": 11, "thickness_A": 15.2, "surface_cell": {"a": 2.77, "b": 3.91, "gamma": 90.0}}}, "ground_state": {"method": "r²SCAN", "program": "dft", "energy_above_hull_meV_per_atom": 0, "magnetic_order": "ferromagnetic"}, "notes_on_the_results": {"notes": ["Another cut of this face gives 1.81 J/m².", "The remaining notes are on the crystal's structure and ground state.", "Learned potentials relaxed some other structures of this formula and put them higher, and DFT didn't calculate them, so one may still be lower.", "DFT often gives a metal weak moments that the real one lacks, so this one's may not be real."]}, "run_times": {"this_property": ["The learned potential PET-OMat, screening and relaxations of candidate slabs, 3 runs (at most 96 atoms): from 17 s to 27 s (both of those: 1 face) on 16 vCPUs (AMD EPYC), summing to 71 s.", "r²SCAN relaxation in a fixed cell, 4 runs (spin-polarised, cell with vacuum): from 15 s (7 atoms, 196 k-points, 2 steps) to 4.7 min (22 atoms, 70 k-points, 3 steps) on 16 vCPUs (Intel Xeon), summing to 7.7 min.", "r²SCAN single point, 5 runs (spin-polarised): from 65 s (7 atoms, 400 k-points, cell with vacuum) to 3.3 min (1 atom, 13,160 k-points) on 4 vCPUs, summing to 10 min.", "r²SCAN single point, 3 runs (spin-polarised): from 94 s (11 atoms, 280 k-points, cell with vacuum) to 4.9 min (22 atoms, 140 k-points, cell with vacuum) on 16 vCPUs, summing to 8.3 min.", "Together these used 5.2 vCPU-hours.", "These runs were for 4 cuts of its faces together."]}}